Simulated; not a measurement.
{"formula": "Bi(SO3)F", "space_group": "P2_1/m", "property": "effective masses", "method": {"name": "r²SCAN without spin–orbit coupling or phonons, as the bare bands' conductivity masses, averaged over each edge's carriers at 300 K", "program": "The DFT code and BoltzTraP2 26.3.1", "known_error": "Without spin–orbit coupling, masses in compounds of Tl, Pb, Bi, Po or At can be far off, and in our tests on two lead chalcogenides were about four times the measured ones or more."}, "notes": ["A carrier's mass is the harmonic mean over directions.", "The distance to the next band is the least at one k-point, among the states within 0.1 eV of the edge.", "Spin–orbit coupling on its heavy atoms can change the masses markedly.", "Coordinates of k are in the reciprocal axes of the conventional cell.", "The remaining notes are on the crystal's structure and ground state.", "With spin–orbit coupling a gap in r²SCAN is usually too narrow, so it needn't be nearer the real one than the gap without."], "values": {"electron_mass_mₑ": 0.91, "electron_masses_by_direction_mₑ": {"normal to the bc plane": 0.37, "along b": 2.0, "along c": 13}, "electron_density_of_states_mass_mₑ": 2.0, "effective_density_of_conduction_states_at_300_K_per_cm3": 7.3e+19, "conduction_bottom_at": "zone-boundary point k = (0.5, 0, 0.5)", "distance_to_the_next_conduction_band_eV": 0.06, "hole_mass_mₑ": 2.2, "hole_masses_by_direction_mₑ": {"normal to the bc plane": 1.1, "along c": 3.5, "along b": 4.3}, "hole_density_of_states_mass_mₑ": 4.5, "effective_density_of_valence_states_at_300_K_per_cm3": 2.4e+20, "valence_top_at": "near k = (0.5, 0.44, 0.5)", "distance_to_the_next_valence_band_eV": 0.0}, "structure": {"cell": {"a": 4.555, "b": 7.05, "c": 6.488, "beta": 89.46}, "sites": [["Bi", "2e", 0.0908, 0.25, 0.1566], ["S", "2e", 0.8598, 0.25, 0.6674], ["O", "2e", 0.1033, 0.25, 0.5039], ["O", "4f", 0.0569, 0.5838, 0.1866], ["F", "2e", 0.6208, 0.25, 0.1953]], "relaxed_in": "r²SCAN", "starting_structure": "a calculated one, made by putting other elements into a structure from the Materials Project or the Crystallography Open Database and relaxing it with the learned potential PET-OMat"}, "ground_state": {"method": "r²SCAN", "program": "dft", "energy_above_hull_meV_per_atom": 105, "magnetic_order": "none"}, "notes_on_the_results": {"notes": ["The remaining notes are on the crystal's structure and ground state.", "Without spin–orbit coupling, a wide gap in r²SCAN of an oxide of Bi is typically within about 10% of the measured edge of absorption."]}, "run_times": {"this_property": ["r²SCAN single point with band energies, 5 runs (12 atoms, 48 k-points): from 6 s (bands at 84 k-points) to 13 s (bands at 320 k-points) on 16 vCPUs (AMD EPYC), summing to 45 s.", "r²SCAN single point with band energies, 2 runs (12 atoms, 48 k-points): 7 s (bands at 19 k-points) and 10 s (bands at 1 k-point) on 4 vCPUs (AMD EPYC).", "BoltzTraP2, band interpolation and Boltzmann transport (12 atoms, 6 bands, 596 irreducible k-points): 22 s on 4 vCPUs (AMD EPYC).", "Together these used 15 vCPU-minutes."]}}